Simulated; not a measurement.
{"film": "amorphous In–Zn oxide (In:Zn = 1:3)", "defect": "one added H", "method": "Plane-wave PAW DFT in VASP 6.6.1, with the potentials In_d, Ga_d_GW, Zn, O and H, at 450 eV, in a periodic amorphous cell of about 72 metal atoms, made self-consistent at the one k-point (¼, ¼, ¼). Each run begins with a rough one in PBEsol, which in a charged cell gives a BRMIX warning, as it starts from neutral atoms. Every run is a single point at a structure that r²SCAN relaxed in our DFT code, in a cell that a learned potential had quenched. A defect's structure is a minimum from a search about one site. It needn't be the lowest there, nor its charge the stable one. The cell has one defect for about 100 O, and a uniform background cancels any charge. Its O are matched to the perfect film's by the least movement, which also names any vacant site, and a distance from the defect is from the nearest of that site and its H. r²SCAN and LAK are meta-GGAs, and HSE06 is a screened hybrid. A quadrupole coupling, as NMR sees it, is C_Q = eQV_zz/h, where V_zz is the largest principal value in size of the electric field gradient at the nucleus, with the atoms at rest and no spin. η is that tensor's asymmetry, from 0 to 1, and near 1 the sign of C_Q means little. Q is 2.85783 for ²H, −25.58 for ¹⁷O, 772 for ¹¹⁵In, 107 for ⁷¹Ga and 122 for ⁶⁷Zn, in mb (Pyykkö, Mol. Phys. 116, 1328, 2018), the last good to 8%. The cores are frozen, so their polarisation is left out. The atoms described are any H, any hydroxyl's O, the nearest metal to any H on metal and, where electrons are trapped, the nearby metal or pair of metals whose spheres gain most s electrons in r²SCAN. Beside an H, those must also match the metals that hold the electrons in our DFT code. If that leaves no O or no metal, the most changed one is added, which is that within 4 Å whose 1s level the defect moves most, up or down. In, Ga and Zn count as bonded to O within 2.65, 2.35 and 2.5 Å, and to H within 2.45, 2.2 and 2.25, and H to O within 1.3.", "film's_making": "The film is modelled by 7 cubic, periodic and stoichiometric cells of 153 atoms, with no surface and no hydrogen of their own. A learned potential cooled each from a melt, at 30 K/ps from 1,900 to 700 K, at no pressure. Most compositions were cooled more slowly, but those like this one then tend to crystallise. 3 more of this film's cells were dropped for beginning to crystallise. r²SCAN relaxed the cells to zero pressure, though a cube keeps a shear stress of about 1 GPa, and aged them: it put a vacancy (neutral, and +2) or a proton at each O, or a hydride beside each metal atom, relaxed, undid that and relaxed again, and kept any form that was over 0.04 eV lower with no O–O or metal–metal bond. A wider search can still find lower ones. A sputtered or ALD film isn't made so, and its structure may differ.", "known_errors": "Against PySCF's r²SCAN with all electrons in 11 small molecules, the gradients at In, Ga and Zn were on average 10 to 12% too small with the usual potentials, and 2 to 4% with semicore ones, which free the next s and p shells. With either they were about 4% too small at O, and 3% too large at H. In four cells of amorphous InGaZnO₄, semicore potentials raised In's by 10%, Ga's by 9% and Zn's by 4%. No value here is corrected for that. In five defects' cells with the usual potentials, a cutoff of 600 eV or four k-points moved an element's in r²SCAN by under 1% on average. No larger cell was tried, and no second code has repeated a film.", "lab_check": "Against seven measured couplings of Zn, Ga and O in crystalline oxides and hydroxides, r²SCAN's median miss was 20%, which misses our bar of 15%, LAK's 20% and HSE06's 18%. r²SCAN's were 20 to 26% too small at three Ga, 43% at the one Zn, and up to 17% too large at three O. With semicore potentials, which we tried afterwards, its median miss was 18%. We found none at In or H, or in a film.", "series": "Quadrupole couplings: added H atoms in amorphous In–Zn oxide (In:Zn = 1:3)", "cell": {"name": "cell 5, site 138", "atoms_with_no_defect": "In18 Zn54 O81", "side_Å": 12.4, "film's_density_g/cm³": 6.03}, "charge": "+1", "hydrogen_is": "a hydroxyl", "atoms_within_4_Å_of_the_defect_or_described_below,_by_their_numbers_in_this_cell,_xyz_in_Å": "H 153: 0.00 0.00 0.00; O 101: 0.16 -0.93 -0.50; O 138: -0.09 1.21 0.56; Zn 55: 0.91 0.30 2.18; Zn 69: -0.74 -2.28 0.52; In 16: -0.40 -0.36 -2.50; In 8: 2.31 -1.12 -0.73; In 1: -1.98 1.82 -0.08; In 10: 1.03 2.32 -0.91; O 123: -2.25 0.32 -1.52; O 85: 2.40 -0.75 1.51; O 74: 2.61 0.90 -1.13; O 116: -1.54 -1.61 2.23; O 106: 0.47 1.59 -2.96; O 152: 1.47 -1.37 -2.84; O 141: -1.97 -2.79 -0.94; Zn 70: -3.25 -1.26 -0.89; O 73: -0.83 3.35 -1.24; O 148: 0.84 2.16 2.87; O 140: -3.52 0.81 1.05; O 115: 2.27 -3.11 -0.11", "nuclei": [{"nucleus": "²H of atom 153", "is": "a hydroxyl's H", "neighbours_(and_how_many_O_each_metal_has)": "nearest O at 1.073 and 1.34 Å; its O has Zn at 1.91 Å (4 O), In at 2.16 Å (5 O), In at 2.17 Å (6 O)", "C_Q_MHz": {"r²SCAN": 0.078, "LAK": 0.071, "HSE06": 0.076}, "η": {"r²SCAN": 0.12, "LAK": 0.14, "HSE06": 0.13}}, {"nucleus": "¹⁷O of atom 101", "is": "a hydroxyl's O", "neighbours_(and_how_many_O_each_metal_has)": "Zn at 1.91 Å (4 O), In at 2.16 Å (5 O), In at 2.17 Å (6 O); H at 1.073 Å", "from_the_defect_Å": 1.07, "in_the_perfect_film": "Zn at 1.90 Å (4 O), In at 2.10 Å (5 O), In at 2.12 Å (6 O)", "moved_from_there_Å": 0.26, "in_the_perfect_film_in_r²SCAN": {"C_Q_MHz": -3.05, "η": 0.77}, "C_Q_MHz": {"r²SCAN": 2.22, "LAK": 2.37, "HSE06": 2.17}, "η": {"r²SCAN": 0.22, "LAK": 0.45, "HSE06": 0.17}}, {"nucleus": "¹¹⁵In of atom 8", "is": "the most changed metal within 4 Å", "neighbours": "O at 2.08, 2.09, 2.17, 2.26, 2.28 and 2.28 Å; nearest metal Zn at 3.01 Å", "from_the_defect_Å": 2.67, "in_the_perfect_film": "O at 2.08, 2.08, 2.12, 2.27, 2.28 and 2.34 Å; nearest metal Zn at 3.02 Å", "moved_from_there_Å": 0.11, "in_the_perfect_film_in_r²SCAN": {"C_Q_MHz": -218, "η": 0.51}, "C_Q_MHz": {"r²SCAN": -226, "LAK": -227, "HSE06": -239}, "η": {"r²SCAN": 0.31, "LAK": 0.31, "HSE06": 0.29}}], "other_atoms_within_4_Å": {"columns": "the atom (and its neighbours), its distance from the defect in Å, C_Q in MHz in the perfect film in r²SCAN, the same here in r²SCAN, LAK and HSE06, and η here in r²SCAN", "rows": ["O 138 (In2Zn, was In3Zn) 1.34 2.10 3.33 3.09 3.54 0.54", "Zn 55 (4 O) 2.38 -24.6 27.1 27.7 27.4 0.64", "Zn 69 (4 O) 2.45 -22.3 19.5 19.8 19.7 0.86", "In 16 (5 O) 2.56 294 247 243 259 0.93", "In 1 (5 O) 2.69 -135 184 179 194 0.75", "In 10 (5 O) 2.69 -154 -180 -178 -193 0.96", "O 123 (In2Zn2) 2.73 -2.11 1.92 1.77 2.05 0.66", "O 85 (InZn3) 2.93 2.81 3.33 3.17 3.44 0.66", "O 74 (In3) 2.98 4.33 4.67 4.31 4.94 0.47", "O 116 (InZn3) 3.15 2.48 2.71 2.55 2.80 0.82", "O 106 (In2Zn2) 3.39 2.38 2.67 2.56 2.79 0.48", "O 152 (In2Zn2) 3.48 -2.48 -2.45 -2.40 -2.54 0.49", "O 141 (InZn3) 3.54 1.30 -1.24 -1.18 -1.21 0.71", "Zn 70 (4 O) 3.60 19.9 20.0 20.3 20.3 0.43", "O 73 (In2Zn2) 3.67 -2.71 -2.90 -2.67 -3.04 0.79", "O 148 (In2Zn2) 3.69 1.97 2.89 2.79 3.00 0.80", "O 140 (In2Zn2) 3.76 2.49 2.50 2.41 2.65 0.83", "O 115 (InZn3) 3.86 2.13 2.09 2.02 2.17 0.43"]}, "run_times": ["r²SCAN ground state, with core levels and field gradients, in VASP, 2 runs (153 to 154 atoms): 340 to 571 s each on 16 vCPUs (AMD EPYC, Intel Xeon).", "LAK ground state, with core levels and field gradients, in VASP (154 atoms): 601 s on 16 vCPUs (AMD EPYC).", "HSE06 ground state, with core levels and field gradients, in VASP (154 atoms): 2,243 s on 16 vCPUs (AMD EPYC)."]}